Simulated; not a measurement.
{"series": "elimination from an adsorbed fragment, as the site changes (reaction: SiHCl* → Si* + HCl(g); crystal: Si; face: (001)-2×1; cover of the other sites: H; top layers: with its top layer of Ge)", "what_changes": "the site", "about": "These values are gathered from the members' own records, and the series may have further members that aren't given here. A pair of members is compared in the methods that have both. The methods disagree on it if two put it in opposite orders, each by more than any stated margin, and it's otherwise too close to tell if one is within that margin. Signs are counted likewise. A percentage is null where the mean size is within the margin. Agreement between methods doesn't show that they're right.", "quantities": [{"quantity": "the barrier from the lowest earlier minimum on the surface to the saddle, in eV", "methods_and_checks": ["Plane-wave PAW DFT on slabs in the DFT code, with no zero-point terms. A learned potential proposed the structures, r²SCAN+rVV10 converged them, and any other method is a single point on those. This sort of step hasn't been checked against measurements. Where 17 of our saddles' energies from the gas were set against experiments, mostly for small molecules on silicon and metals, r²SCAN+rVV10 was off by 0.38 eV on average (70% of their mean size), and too low in 16. On the same structures the error was 0.30 eV (55%) in rev-vdW-DF2, 0.28 eV (51%) in RPBE. RPBE has no dispersion term, so can put a state that dispersion binds, as it does a large adsorbed molecule, far too high. The methods' agreement is therefore also counted without it. A value “on a cluster” is a hybrid's on the slab, corrected to the named method on a cluster that is cut from it, and so isn't independent of that hybrid's."], "members": [{"member": "bridging neighbouring atoms of two dimers in one row (Ge and Ge)", "r²SCAN+rVV10": 2.82, "CCSD(T) on a cluster": 2.84, "HSE06-D3(BJ)": 2.79, "rev-vdW-DF2": 2.49, "RPBE": 2.36, "ωB97M-V on a cluster": 2.88}, {"member": "bridging the two atoms of one dimer (Ge and Ge)", "r²SCAN+rVV10": 2.63, "CCSD(T) on a cluster": 2.79, "HSE06-D3(BJ)": 2.64, "rev-vdW-DF2": 2.38, "RPBE": 2.37, "ωB97M-V on a cluster": 2.78}], "agreement": {"margin": 0.03, "all methods but CCSD(T) on a cluster and RPBE and ωB97M-V on a cluster": {"on_each_member's_sign": {"agree": 2, "disagree": 0}, "on_each_pair's_order": {"agree": 1, "disagree": 0}}, "all methods": {"on_each_member's_sign": {"agree": 2, "disagree": 0}, "on_each_pair's_order": {"agree": 0, "disagree": 0, "too_close_to_tell": 1}}, "HSE06-D3(BJ) against r²SCAN+rVV10": {"on_each_member's_sign": {"agree": 2, "disagree": 0}, "on_each_pair's_order": {"agree": 1, "disagree": 0}, "mean_difference": -0.01, "mean_absolute_difference_as_percent_of_the_mean_size": 0.7, "mean_absolute_difference_in_changes_between_members_as_percent_of_their_mean_size": 21.1}, "rev-vdW-DF2 against r²SCAN+rVV10": {"on_each_member's_sign": {"agree": 2, "disagree": 0}, "on_each_pair's_order": {"agree": 1, "disagree": 0}, "mean_difference": -0.29, "mean_absolute_difference_as_percent_of_the_mean_size": 10.6, "mean_absolute_difference_in_changes_between_members_as_percent_of_their_mean_size": 42.1}, "CCSD(T) on a cluster against r²SCAN+rVV10": {"on_each_member's_sign": {"agree": 2, "disagree": 0}, "on_each_pair's_order": {"agree": 1, "disagree": 0}, "mean_difference": 0.09, "mean_absolute_difference_as_percent_of_the_mean_size": 3.3, "mean_absolute_difference_in_changes_between_members_as_percent_of_their_mean_size": 73.7}, "RPBE against r²SCAN+rVV10": {"on_each_member's_sign": {"agree": 2, "disagree": 0}, "on_each_pair's_order": {"agree": 0, "disagree": 0, "too_close_to_tell": 1}, "mean_difference": -0.36, "mean_absolute_difference_as_percent_of_the_mean_size": 13.2, "mean_absolute_difference_in_changes_between_members_as_percent_of_their_mean_size": 105.3}, "ωB97M-V on a cluster against r²SCAN+rVV10": {"on_each_member's_sign": {"agree": 2, "disagree": 0}, "on_each_pair's_order": {"agree": 1, "disagree": 0}, "mean_difference": 0.105, "mean_absolute_difference_as_percent_of_the_mean_size": 3.9, "mean_absolute_difference_in_changes_between_members_as_percent_of_their_mean_size": 47.4}}}, {"quantity": "the largest rise on the whole way from the reactants to the products, any desorption included, in eV", "methods_and_checks": ["Plane-wave PAW DFT on slabs in the DFT code, with no zero-point terms. A learned potential proposed the structures, r²SCAN+rVV10 converged them, and any other method is a single point on those. This sort of step hasn't been checked against measurements. Where 17 of our saddles' energies from the gas were set against experiments, mostly for small molecules on silicon and metals, r²SCAN+rVV10 was off by 0.38 eV on average (70% of their mean size), and too low in 16. On the same structures the error was 0.30 eV (55%) in rev-vdW-DF2, 0.28 eV (51%) in RPBE. RPBE has no dispersion term, so can put a state that dispersion binds, as it does a large adsorbed molecule, far too high. The methods' agreement is therefore also counted without it. A value “on a cluster” is a hybrid's on the slab, corrected to the named method on a cluster that is cut from it, and so isn't independent of that hybrid's."], "members": [{"member": "bridging neighbouring atoms of two dimers in one row (Ge and Ge)", "r²SCAN+rVV10": 2.82, "CCSD(T) on a cluster": 2.84, "HSE06-D3(BJ)": 2.79, "rev-vdW-DF2": 2.49, "RPBE": 2.36, "ωB97M-V on a cluster": 2.88}, {"member": "bridging the two atoms of one dimer (Ge and Ge)", "r²SCAN+rVV10": 2.63, "CCSD(T) on a cluster": 2.79, "HSE06-D3(BJ)": 2.64, "rev-vdW-DF2": 2.38, "RPBE": 2.37, "ωB97M-V on a cluster": 2.78}], "agreement": {"margin": 0.03, "all methods but CCSD(T) on a cluster and RPBE and ωB97M-V on a cluster": {"on_each_member's_sign": {"agree": 2, "disagree": 0}, "on_each_pair's_order": {"agree": 1, "disagree": 0}}, "all methods": {"on_each_member's_sign": {"agree": 2, "disagree": 0}, "on_each_pair's_order": {"agree": 0, "disagree": 0, "too_close_to_tell": 1}}, "HSE06-D3(BJ) against r²SCAN+rVV10": {"on_each_member's_sign": {"agree": 2, "disagree": 0}, "on_each_pair's_order": {"agree": 1, "disagree": 0}, "mean_difference": -0.01, "mean_absolute_difference_as_percent_of_the_mean_size": 0.7, "mean_absolute_difference_in_changes_between_members_as_percent_of_their_mean_size": 21.1}, "rev-vdW-DF2 against r²SCAN+rVV10": {"on_each_member's_sign": {"agree": 2, "disagree": 0}, "on_each_pair's_order": {"agree": 1, "disagree": 0}, "mean_difference": -0.29, "mean_absolute_difference_as_percent_of_the_mean_size": 10.6, "mean_absolute_difference_in_changes_between_members_as_percent_of_their_mean_size": 42.1}, "CCSD(T) on a cluster against r²SCAN+rVV10": {"on_each_member's_sign": {"agree": 2, "disagree": 0}, "on_each_pair's_order": {"agree": 1, "disagree": 0}, "mean_difference": 0.09, "mean_absolute_difference_as_percent_of_the_mean_size": 3.3, "mean_absolute_difference_in_changes_between_members_as_percent_of_their_mean_size": 73.7}, "RPBE against r²SCAN+rVV10": {"on_each_member's_sign": {"agree": 2, "disagree": 0}, "on_each_pair's_order": {"agree": 0, "disagree": 0, "too_close_to_tell": 1}, "mean_difference": -0.36, "mean_absolute_difference_as_percent_of_the_mean_size": 13.2, "mean_absolute_difference_in_changes_between_members_as_percent_of_their_mean_size": 105.3}, "ωB97M-V on a cluster against r²SCAN+rVV10": {"on_each_member's_sign": {"agree": 2, "disagree": 0}, "on_each_pair's_order": {"agree": 1, "disagree": 0}, "mean_difference": 0.105, "mean_absolute_difference_as_percent_of_the_mean_size": 3.9, "mean_absolute_difference_in_changes_between_members_as_percent_of_their_mean_size": 47.4}}}, {"quantity": "the reaction energy, in eV", "methods_and_checks": ["Plane-wave PAW DFT on slabs in the DFT code, with no zero-point terms. A learned potential proposed the structures, r²SCAN+rVV10 converged them, and any other method is a single point on those. This sort of step hasn't been checked against measurements. Where 17 of our saddles' energies from the gas were set against experiments, mostly for small molecules on silicon and metals, r²SCAN+rVV10 was off by 0.38 eV on average (70% of their mean size), and too low in 16. On the same structures the error was 0.30 eV (55%) in rev-vdW-DF2, 0.28 eV (51%) in RPBE. RPBE has no dispersion term, so can put a state that dispersion binds, as it does a large adsorbed molecule, far too high. The methods' agreement is therefore also counted without it. A value “on a cluster” is a hybrid's on the slab, corrected to the named method on a cluster that is cut from it, and so isn't independent of that hybrid's."], "members": [{"member": "bridging neighbouring atoms of two dimers in one row (Ge and Ge)", "r²SCAN+rVV10": 2.07, "CCSD(T) on a cluster": 2.01, "HSE06-D3(BJ)": 2.04, "rev-vdW-DF2": 1.83, "RPBE": 1.55, "ωB97M-V on a cluster": 2.11}, {"member": "bridging the two atoms of one dimer (Ge and Ge)", "r²SCAN+rVV10": 2.43, "CCSD(T) on a cluster": 2.23, "HSE06-D3(BJ)": 2.35, "rev-vdW-DF2": 2.07, "RPBE": 1.84, "ωB97M-V on a cluster": 2.28}], "agreement": {"margin": 0.03, "all methods but CCSD(T) on a cluster and RPBE and ωB97M-V on a cluster": {"on_each_member's_sign": {"agree": 2, "disagree": 0}, "on_each_pair's_order": {"agree": 1, "disagree": 0}}, "all methods": {"on_each_member's_sign": {"agree": 2, "disagree": 0}, "on_each_pair's_order": {"agree": 1, "disagree": 0}}, "HSE06-D3(BJ) against r²SCAN+rVV10": {"on_each_member's_sign": {"agree": 2, "disagree": 0}, "on_each_pair's_order": {"agree": 1, "disagree": 0}, "mean_difference": -0.055, "mean_absolute_difference_as_percent_of_the_mean_size": 2.4, "mean_absolute_difference_in_changes_between_members_as_percent_of_their_mean_size": 13.9}, "rev-vdW-DF2 against r²SCAN+rVV10": {"on_each_member's_sign": {"agree": 2, "disagree": 0}, "on_each_pair's_order": {"agree": 1, "disagree": 0}, "mean_difference": -0.3, "mean_absolute_difference_as_percent_of_the_mean_size": 13.3, "mean_absolute_difference_in_changes_between_members_as_percent_of_their_mean_size": 33.3}, "CCSD(T) on a cluster against r²SCAN+rVV10": {"on_each_member's_sign": {"agree": 2, "disagree": 0}, "on_each_pair's_order": {"agree": 1, "disagree": 0}, "mean_difference": -0.13, "mean_absolute_difference_as_percent_of_the_mean_size": 5.8, "mean_absolute_difference_in_changes_between_members_as_percent_of_their_mean_size": 38.9}, "RPBE against r²SCAN+rVV10": {"on_each_member's_sign": {"agree": 2, "disagree": 0}, "on_each_pair's_order": {"agree": 1, "disagree": 0}, "mean_difference": -0.555, "mean_absolute_difference_as_percent_of_the_mean_size": 24.7, "mean_absolute_difference_in_changes_between_members_as_percent_of_their_mean_size": 19.4}, "ωB97M-V on a cluster against r²SCAN+rVV10": {"on_each_member's_sign": {"agree": 2, "disagree": 0}, "on_each_pair's_order": {"agree": 1, "disagree": 0}, "mean_difference": -0.055, "mean_absolute_difference_as_percent_of_the_mean_size": 4.2, "mean_absolute_difference_in_changes_between_members_as_percent_of_their_mean_size": 52.8}}}]}